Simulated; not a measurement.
{"formula": "Hf3Pt12Cu", "space_group": "P4/mmm", "property": "electric field gradients and quadrupole couplings", "method": {"name": "r²SCAN", "program": "our DFT code", "known_error": "In our tests on 74 crystals, 83 quadrupole couplings of various elements lay typically 10% from the measured ones, and within 25% four times in five, though small ones can be far off."}, "notes": ["The gradients are for atoms at rest. Vzz is the tensor's principal value of largest size. A coupling is the size of eQVzz/h, for the isotope's tabulated quadrupole moment Q (Stone, IAEA, INDC(NDS)-0833, 2021). A site's number counts its element's sites in the structure's order. The gradients are calculated with harder PAW data than usual, which can change the gradients at elements other than Pt by about a tenth.", "Spin–orbit coupling is left out, which can move the gradients at and beside Hf and Pt. In our tests it moved some heavy elements' by next to nothing, and Bi's in Bi₂Se₃ by over half."], "caution": "Some of these results are doubtful; see the notes after them.", "values": {"sites": {"Hf1": {"Vzz_1e21_V_per_m2": null}, "Hf2": {"Vzz_1e21_V_per_m2": -0.97, "asymmetry": 0.0, "isotope": "177Hf", "quadrupole_coupling_size_MHz": 79.1, "highest_NQR_line_MHz": 17.0}, "Cu": {"Vzz_1e21_V_per_m2": 1.02, "asymmetry": 0.0, "isotope": "63Cu", "quadrupole_coupling_size_MHz": 5.45, "highest_NQR_line_MHz": 2.72}}}, "structure": {"cell": {"a": 3.983, "c": 15.812}, "sites": [["Hf", "1a", 0, 0, 0], ["Hf", "2g", 0, 0, 0.2585], ["Pt", "1c", 0.5, 0.5, 0], ["Pt", "1d", 0.5, 0.5, 0.5], ["Pt", "2h", 0.5, 0.5, 0.2526], ["Pt", "4i", 0, 0.5, 0.1268], ["Pt", "4i", 0, 0.5, 0.3797], ["Cu", "1b", 0, 0, 0.5]], "relaxed_in": "r²SCAN", "starting_structure": "a calculated one from the Alexandria database"}, "ground_state": {"method": "r²SCAN", "program": "our DFT code", "energy_above_hull_meV_per_atom": 0, "magnetic_order": "none"}, "notes_on_the_results": {"notes": ["In 10²¹ V/m², Vzz comes out as −0.13 (asymmetry 0.00) at Hf1. That isn't given as a value, since it changes much with the k-points.", "At Pt2, a coarser mesh of k-points changes the gradient by 20%.", "By Löwdin's projections, Pt1's d orbitals hold 8.97 electrons, and dxy + dx²−y² − (dxz + dyz)/2 − dz² is −0.01, with z along the axis of Vzz; Pt3's d orbitals hold 8.96 electrons, and dxy + dx²−y² − (dxz + dyz)/2 − dz² is +0.01, with z along the axis of Vzz; Pt4's d orbitals hold 8.98 electrons, and dxy + dx²−y² − (dxz + dyz)/2 − dz² is 0.00, with z along the axis of Vzz. These counts move charge from anions to cations, so they compare only between sites with like neighbours, and to about 0.03 electron. A positive imbalance makes Vzz more positive, but uneven p orbitals, which aren't counted, often outweigh it.", "The gradient at Pt1, Pt2, Pt3, Pt4 and Pt5 is what is left of large parts that cancel. In our repeats of gradients over 0.3 × 10²¹ V/m² that passed our other checks, our DFT code's and VASP's sizes differed by over a quarter at 3 of 36 sites of Pd and 12 of 55 of Pt.", "At Hf2 and Cu, a coarser mesh of k-points may change the gradient by up to a quarter, or by 0.04 × 10²¹ V/m² where it is small."]}, "run_times": {"this_property": ["Our DFT code, r²SCAN single point with electric field gradients (16 atoms, 768 k-points, 800 eV cutoff): 35 s on 16 vCPUs (AMD EPYC).", "Our DFT code, r²SCAN single point with electric field gradients (16 atoms, 392 k-points, 800 eV cutoff): 6.6 min on 4 vCPUs (Intel Xeon).", "Our DFT code, r²SCAN single point (16 atoms, 864 k-points): 25 s on 16 vCPUs (AMD EPYC).", "Together these used 42 vCPU-minutes."]}}